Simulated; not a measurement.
{"molecule": "RhBr(CO)2", "what": "How bromodicarbonylrhodium ionises, takes up an electron and breaks into ions, in the gas", "formula": "C2BrO2Rh", "ligands": {"CO": "carbonyl"}, "about": "Each species is calculated as one molecule in vacuum, in its lowest form found. Molecules are chosen to fill series, and some have never been made.", "series": ["The ions of MBr(CO)2, in the gas", "The ions of Rh(CO)2X, in the gas", "The ions of RhBr(CO)ₙ, in the gas", "Ions by the loss of Br from MBr(CO)2, in the gas", "Ions by the loss of X from Rh(CO)2X, in the gas", "Ions by the loss of Br from RhBr(CO)ₙ, in the gas", "Ions by the loss of CO from MBr(CO)2, in the gas", "Ions by the loss of CO from Rh(CO)2X, in the gas", "Ions by the loss of CO from RhBr(CO)ₙ, in the gas"], "method": {"program": "PySCF 2.15.1, with density fitting. Our own code converges most of its orbitals, by direct minimisation, moves the atoms, and does some of its sums in a faster order.", "structures": "Relaxed in ωB97X-D3(BJ) and def2-TZVP (def2-SVP on C and H past 12 atoms), with core potentials beyond Kr, and with diffuse s and p functions for an anion. Differences of its forces gave the harmonic vibrations. Hirshfeld's charges and spins rest on spherical, spin-restricted Hartree–Fock atoms in their ground configurations, with fractional fillings.", "search": "A neutral's shapes, conformers and spins were searched with the learned potential OrbMol-v2, and then with DFT. Each ion was relaxed in its likely spins, first in def2-SVP, from the neutral's structure, from forms that the potential proposed and, with up to 8 atoms, from stretched and bent ones. It's the lowest form that any start reached, even if its bonds changed. Other isomers weren't searched for, and may lie lower.", "energies": "Differences of single points on those structures, with all electrons and scalar relativity (X2C), in x2c-TZVPPall with diffuse s, p and d functions (on H, x2c-TZVPall with a diffuse s). Each electronic state is the lowest found in ωB97X-D3(BJ), and the other methods start from it. Open shells are unrestricted, and so is a singlet where that was found to lower it. The main method is ωB97M-V, whose VV10 term is added after convergence, and B2GP-PLYP is a double hybrid. Each species has the spin that is lowest in ωB97M-V, unless all three other functionals put another lower. PBE0, and r²SCAN more so, tend to spread a hole or an extra electron too widely, which makes such ions too stable. An anion counts only if it holds its electron, in ωB97M-V and at its own structure, since the energy of one that doesn't depends on the basis.", "CCSD(T)": "On BHandHLYP's determinant of the same state, in x2c-QZVPPall with diffuse s to f functions (on H, x2c-TZVPPall with diffuse s and p). The empty orbitals are cut to the natural ones with fillings over about 10⁻⁴, and MP2 adds the rest. The valence is correlated, with the outer core of groups 1 to 12 and the filled d shell of groups 13 and 14. It isn't extrapolated to a complete basis.", "shared_terms": "Every method's value includes the same spin–orbit shift, from two-component X2C with Boettger's screening, in a split-valence basis, with 30% exact and 70% non-collinear Slater exchange, whose spin part is scaled where a transition metal's spin would otherwise change. In tests that scaling itself lowered a state by up to 0.14 eV (2% of an ionisation energy), and which states had it isn't recorded. The shift can also miss much of a degenerate level's lowering, which matters most in small radicals of heavy metals. Adiabatic values and thresholds are for 0 K, with the same unscaled zero-point energies. Vertical ones have none. An affinity is positive where the anion lies below the neutral.", "neutrals_whose_search_was_refined_in_PBE0-D3(BJ)_in_dft": ["Rh(CO)2", "CO"]}, "checks_against_measurements": ["On 24 measured vertical ionisation energies of transition metals' compounds (d⁰ and d¹⁰ halides and oxides, metallocenes and two carbonyls), ωB97M-V is off by a mean of 0.22 eV (2.3%), which passes the limit of 5% that was set beforehand, as do its trends. It had no case like this one, so this counts as unchecked.", "On 23 measured adiabatic ionisation energies of transition metals' compounds (small oxides, carbonyls, Cp compounds and three monofluorides), ωB97M-V is off by a mean of 0.22 eV (2.9%), which passes the limit of 5% that was set beforehand, as do its trends. It had no case like this one, so this counts as unchecked.", "On 36 measured adiabatic electron affinities of transition metals' compounds (mostly oxides and carbonyls, with only two halides), ωB97M-V is off by a mean of 0.20 eV (9.8%), which passes the limit of 12% that was set beforehand, as do its trends. It had no case like this one, so this counts as unchecked.", "On 14 measured vertical detachment energies (two thirds of them of metal halides' closed-shell anions), ωB97M-V is off by a mean of 0.13 eV (2.7%), but that is too few to judge. It gave no value for 1 more. Its mean signed error is -2.0%, and its largest is 0.22 eV. Its differences between related molecules are 17% off, and 5 of the 5 that are clearly not zero have the right sign. The other methods' mean errors are PBE0-D3(BJ) 11.1% on 14, r²SCAN-D4 15.0% on 14, B2GP-PLYP-D3(BJ) 5.4% on 14, CCSD(T) 1.2% on 14.", "On 16 measured thresholds of dissociative ionisation (of halomethanes, three hydrides and three carbonyls), ωB97M-V is off by a mean of 0.25 eV (2.1%), which passes the limit of 3% that was set beforehand, as do its trends. It had no case like this one, so this counts as unchecked.", "Vertical affinities and the other thresholds have no check of their own."], "check_of_the_search": "120 of these molecules, of up to 25 atoms, were drawn at random and calculated again from other starts, with twice the search. Of 63 main-group ones, 59 kept their ionisation energies and adiabatic affinity within 0.05 eV (about 0.5% of an ionisation energy), and in 1 a value changed by over 0.2 eV or only one search found the ion. Of 57 with a transition metal, 54 kept their ionisation energies and adiabatic affinity within 0.05 eV (about 0.5% of an ionisation energy), and in none a value changed by over 0.2 eV or only one search found the ion.", "check_in_a_second_code": "Psi4 1.11 repeated ωB97M-V's single points for 56 small molecules drawn at random, from its own first guess and with no search for the electronic state. Of 99 adiabatic ionisation energies and affinities, 88 agree within 0.02 eV (about 0.2% of an ionisation energy, or 1% of an affinity), and 9 differ by over 0.1 eV. In 8 of those Psi4's total energies are the higher, as they would be if it stopped in a higher state. The median difference is 0.3 meV. ", "doubts": ["Some of these results are doubtful; see the notes after them."], "ionisation": {"vertical_ionisation_energy": {"eV": {"ωB97M-V": 9.37, "PBE0-D3(BJ)": 9.34, "r²SCAN-D4": 9.29, "B2GP-PLYP-D3(BJ)": 9.58, "CCSD(T)": 9.49}, "agreement": "They agree on its sign, and span 0.29 eV (3% of ωB97M-V's).", "of_which_eV": {"spin–orbit": -0.06}}, "adiabatic_ionisation_energy": {"eV": {"ωB97M-V": 9.04, "PBE0-D3(BJ)": 9.11, "r²SCAN-D4": 9.16, "B2GP-PLYP-D3(BJ)": 9.42, "CCSD(T)": 9.22}, "agreement": "They agree on its sign, and span 0.38 eV (4% of ωB97M-V's).", "of_which_eV": {"zero-point": -0.01, "spin–orbit": -0.03}}, "the_ion's_relaxation_from_the_neutral's_structure_in_ωB97M-V_eV": -0.35, "the_orbital_that_is_emptied_in_ωB97M-V": {"percent_on": {"Rh 4d": 77, "Rh 5s": 11, "Br 4p": 7}, "rms_radius_Å": 1.3, "without_that_electron_it_is_a": "doublet"}}, "attachment": {"vertical_electron_affinity": {"eV": {"ωB97M-V": 1.76, "PBE0-D3(BJ)": 1.82, "r²SCAN-D4": 1.88, "B2GP-PLYP-D3(BJ)": 2.0, "CCSD(T)": 1.85}, "agreement": "They agree on its sign, and span 0.24 eV (14% of ωB97M-V's).", "of_which_eV": {"spin–orbit": 0.0}}, "adiabatic_electron_affinity": {"eV": {"ωB97M-V": 2.25, "PBE0-D3(BJ)": 2.32, "r²SCAN-D4": 2.42, "B2GP-PLYP-D3(BJ)": 2.5, "CCSD(T)": 2.37}, "agreement": "They agree on its sign, and span 0.25 eV (11% of ωB97M-V's).", "of_which_eV": {"zero-point": 0.05, "spin–orbit": 0.0}}, "anion's_vertical_detachment_energy": {"eV": {"ωB97M-V": 2.78, "PBE0-D3(BJ)": 2.83, "r²SCAN-D4": 2.84, "B2GP-PLYP-D3(BJ)": 3.03, "CCSD(T)": 2.83}, "agreement": "They agree on its sign, and span 0.25 eV (9% of ωB97M-V's).", "of_which_eV": {"spin–orbit": -0.01}}, "the_ion's_relaxation_from_the_neutral's_structure_in_ωB97M-V_eV": -0.44, "the_extra_electron's_orbital_in_the_relaxed_anion_in_ωB97M-V": {"percent_on": {"Rh 4d": 45, "C 2p": 16, "C 2s": 16, "Br 4p": 9, "O 2p": 7, "beyond the free atoms' filled and partly filled shells": 7}, "rms_radius_Å": 1.9, "without_that_electron_it_is_a": "singlet"}}, "breaking": {"a_threshold_is": "The least energy that an electron has to bring, for two parts at rest in their lowest forms. An ion can appear later than that, since no barrier or rate of breaking is calculated, and attachment happens only at the molecule's resonances, which aren't calculated either. A negative threshold means that the step gives out energy. To break a bond into neutrals or an ion pair, an electron usually has to excite the molecule first, which can take several eV more than the energy given. Only the breaks that are listed were calculated, and another, such as one within a ligand or the loss of H2 or HX, may need less.", "breaks": [{"parts": [{"species": "Rh(CO)2", "name": "dicarbonylrhodium", "spins": {"Rh(CO)2": "doublet", "Rh(CO)2⁺": "singlet", "Rh(CO)2⁻": "singlet"}, "in_ωB97M-V_eV": {"adiabatic ionisation energy": 7.66, "adiabatic electron affinity": 1.82}}, {"species": "Br", "name": "bromine atom", "spins": {"Br": "doublet", "Br⁺": "triplet", "Br⁻": "singlet"}, "in_ωB97M-V_eV": {"adiabatic ionisation energy": 11.71, "adiabatic electron affinity": 3.23}}], "thresholds": [{"bond dissociation energy at 0 K": "RhBr(CO)2 → Rh(CO)2 + Br", "eV": {"ωB97M-V": 3.09, "PBE0-D3(BJ)": 3.19, "r²SCAN-D4": 3.34, "B2GP-PLYP-D3(BJ)": 3.18, "CCSD(T)": 3.25}, "agreement": "They agree on its sign, and span 0.25 eV (8% of ωB97M-V's).", "of_which_eV": {"zero-point": -0.07, "spin–orbit": -0.15}}, {"dissociative ionisation": "e⁻ + RhBr(CO)2 → Rh(CO)2⁺ + Br + 2 e⁻", "eV": {"ωB97M-V": 10.75, "PBE0-D3(BJ)": 11.05, "r²SCAN-D4": 11.34, "B2GP-PLYP-D3(BJ)": 11.16, "CCSD(T)": 11.03}, "agreement": "They agree on its sign, and span 0.59 eV (5% of ωB97M-V's).", "of_which_eV": {"zero-point": -0.03, "spin–orbit": -0.15}, "dissociation_energy_of_RhBr(CO)2⁺_into_these_in_ωB97M-V_eV": 1.71}, {"dissociative ionisation": "e⁻ + RhBr(CO)2 → Rh(CO)2 + Br⁺ + 2 e⁻", "eV": {"ωB97M-V": 14.8, "PBE0-D3(BJ)": 14.94, "r²SCAN-D4": 15.15, "B2GP-PLYP-D3(BJ)": 14.85, "CCSD(T)": 14.92}, "agreement": "They agree on its sign, and span 0.35 eV (2% of ωB97M-V's).", "of_which_eV": {"zero-point": -0.07, "spin–orbit": -0.2}, "dissociation_energy_of_RhBr(CO)2⁺_into_these_in_ωB97M-V_eV": 5.76}, {"dissociative attachment": "e⁻ + RhBr(CO)2 → Rh(CO)2⁻ + Br", "eV": {"ωB97M-V": 1.28, "PBE0-D3(BJ)": 1.18, "r²SCAN-D4": 1.11, "B2GP-PLYP-D3(BJ)": 0.65, "CCSD(T)": 1.02}, "agreement": "They agree on its sign, and span 0.63 eV (49% of ωB97M-V's).", "of_which_eV": {"zero-point": -0.07, "spin–orbit": -0.15}, "dissociation_energy_of_RhBr(CO)2⁻_into_these_in_ωB97M-V_eV": 3.53}, {"dissociative attachment": "e⁻ + RhBr(CO)2 → Rh(CO)2 + Br⁻", "eV": {"ωB97M-V": -0.14, "PBE0-D3(BJ)": -0.07, "r²SCAN-D4": 0.01, "B2GP-PLYP-D3(BJ)": -0.06, "CCSD(T)": -0.01}, "agreement": "They leave its sign open, as one is within 0.05 eV of zero, and span 0.15 eV (107% of ωB97M-V's).", "of_which_eV": {"zero-point": -0.07, "spin–orbit": 0.01}, "dissociation_energy_of_RhBr(CO)2⁻_into_these_in_ωB97M-V_eV": 2.12}, {"ion pair": "e⁻ + RhBr(CO)2 → Rh(CO)2⁺ + Br⁻ + e⁻", "eV": {"ωB97M-V": 7.52, "PBE0-D3(BJ)": 7.79, "r²SCAN-D4": 8.01, "B2GP-PLYP-D3(BJ)": 7.92, "CCSD(T)": 7.77}, "agreement": "They agree on its sign, and span 0.49 eV (7% of ωB97M-V's).", "of_which_eV": {"zero-point": -0.03, "spin–orbit": 0.01}}]}, {"parts": [{"species": "RhBr(CO)", "name": "bromo(carbonyl)rhodium", "spins": {"RhBr(CO)": "triplet", "RhBr(CO)⁺": "doublet", "RhBr(CO)⁻": "doublet"}, "in_ωB97M-V_eV": {"adiabatic ionisation energy": 8.93, "adiabatic electron affinity": 2.79}}, {"species": "CO", "name": "carbon monoxide", "spins": {"CO": "singlet", "CO⁺": "doublet"}, "in_ωB97M-V_eV": {"adiabatic ionisation energy": 14.21}, "notes": ["No form of CO⁻ was found that holds its electron and lies less than 1 eV above CO, in ωB97X-D3(BJ) and without zero-point energy."]}], "thresholds": [{"bond dissociation energy at 0 K": "RhBr(CO)2 → RhBr(CO) + CO", "eV": {"ωB97M-V": 1.64, "PBE0-D3(BJ)": 1.96, "r²SCAN-D4": 2.24, "B2GP-PLYP-D3(BJ)": 2.13, "CCSD(T)": 1.97}, "agreement": "They agree on its sign, and span 0.60 eV (37% of ωB97M-V's).", "of_which_eV": {"zero-point": -0.11, "spin–orbit": -0.07}}, {"dissociative ionisation": "e⁻ + RhBr(CO)2 → RhBr(CO)⁺ + CO + 2 e⁻", "eV": {"ωB97M-V": 10.57, "PBE0-D3(BJ)": 10.94, "r²SCAN-D4": 11.06, "B2GP-PLYP-D3(BJ)": 11.14, "CCSD(T)": 10.91}, "agreement": "They agree on its sign, and span 0.57 eV (5% of ωB97M-V's).", "of_which_eV": {"zero-point": -0.1, "spin–orbit": -0.06}, "dissociation_energy_of_RhBr(CO)2⁺_into_these_in_ωB97M-V_eV": 1.53}, {"dissociative ionisation": "e⁻ + RhBr(CO)2 → RhBr(CO) + CO⁺ + 2 e⁻", "eV": {"ωB97M-V": 15.85, "PBE0-D3(BJ)": 15.93, "r²SCAN-D4": 16.07, "B2GP-PLYP-D3(BJ)": 16.16, "CCSD(T)": 15.96}, "agreement": "They agree on its sign, and span 0.31 eV (2% of ωB97M-V's).", "of_which_eV": {"zero-point": -0.1, "spin–orbit": -0.07}, "dissociation_energy_of_RhBr(CO)2⁺_into_these_in_ωB97M-V_eV": 6.81}, {"dissociative attachment": "e⁻ + RhBr(CO)2 → RhBr(CO)⁻ + CO", "eV": {"ωB97M-V": -1.15, "PBE0-D3(BJ)": -0.8, "r²SCAN-D4": -0.61, "B2GP-PLYP-D3(BJ)": -1.01, "CCSD(T)": -1.05}, "agreement": "They agree on its sign, and span 0.54 eV (47% of ωB97M-V's).", "of_which_eV": {"zero-point": -0.11, "spin–orbit": -0.08}, "dissociation_energy_of_RhBr(CO)2⁻_into_these_in_ωB97M-V_eV": 1.1}, {"ion pair": "e⁻ + RhBr(CO)2 → RhBr(CO)⁻ + CO⁺ + e⁻", "eV": {"ωB97M-V": 13.06, "PBE0-D3(BJ)": 13.18, "r²SCAN-D4": 13.22, "B2GP-PLYP-D3(BJ)": 13.02, "CCSD(T)": 12.95}, "agreement": "They agree on its sign, and span 0.27 eV (2% of ωB97M-V's).", "of_which_eV": {"zero-point": -0.1, "spin–orbit": -0.08}}]}], "notes": ["In ωB97M-V the lowest dissociative ionisation here is e⁻ + RhBr(CO)2 → RhBr(CO)⁺ + CO + 2 e⁻, at 10.57 eV. It's the lowest in the other methods too.", "In ωB97M-V the lowest dissociative attachment here is e⁻ + RhBr(CO)2 → RhBr(CO)⁻ + CO, at -1.15 eV. It's the lowest in the other methods too."]}, "structures": [{"species": "RhBr(CO)2", "spin": "singlet", "spins_relaxed": ["singlet", "triplet"], "starts_relaxed": {"by the learned potential": 22, "by DFT": 11}, "in_ωB97X-D3(BJ)": {"parts": [{"part": "Rh", "count": 1, "Hirshfeld_charge_e": 0.27}, {"part": "Br", "count": 1, "distances_Å": {"Rh–Br": 2.373}, "Hirshfeld_charge_e": -0.29}, {"part": "CO", "count": 1, "distances_Å": {"Rh–C": 1.806}, "Hirshfeld_charge_e": 0.02}, {"part": "CO", "count": 1, "distances_Å": {"Rh–C": 1.878}, "Hirshfeld_charge_e": -0.01}], "angles_degrees": {"Br–Rh–C": [98, 173], "C–Rh–C": [90]}, "zero_point_energy_eV": 0.482, "harmonic_wavenumbers_cm⁻¹": "62 79 100 269 409 413 463 473 514 625 2152 2211", "atoms_Å": "Rh 0.000 0.000 0.000; Br -0.398 -2.265 0.585; C -1.724 0.512 -0.172; O -2.813 0.810 -0.273; C 0.545 1.741 -0.447; O 0.870 2.794 -0.716"}}, {"species": "RhBr(CO)2⁺", "spin": "doublet", "⟨S²⟩_in_ωB97M-V": 0.76, "spins_relaxed": ["doublet", "quartet"], "starts_relaxed": {"by the learned potential": 21, "by DFT": 9}, "in_ωB97X-D3(BJ)": {"parts": [{"part": "Rh", "count": 1, "Hirshfeld_charge_e": 0.56, "Hirshfeld_spin": 0.74}, {"part": "Br", "count": 1, "distances_Å": {"Rh–Br": 2.3}, "Hirshfeld_charge_e": 0.04, "Hirshfeld_spin": 0.24}, {"part": "CO", "count": 1, "distances_Å": {"Rh–C": 1.861}, "Hirshfeld_charge_e": 0.2, "Hirshfeld_spin": 0.0}, {"part": "CO", "count": 1, "distances_Å": {"Rh–C": 2.018}, "Hirshfeld_charge_e": 0.21, "Hirshfeld_spin": 0.02}], "angles_degrees": {"Br–Rh–C": [89, 160], "C–Rh–C": [94]}, "zero_point_energy_eV": 0.47, "harmonic_wavenumbers_cm⁻¹": "62 86 92 292 346 353 376 397 456 514 2288 2316", "atoms_Å": "Rh 0.000 0.000 0.000; Br -0.501 -2.241 0.125; C -1.764 0.327 -0.493; O -2.829 0.512 -0.786; C 0.675 1.752 -0.740; O 1.044 2.692 -1.217"}}, {"species": "RhBr(CO)2⁻", "spin": "doublet", "⟨S²⟩_in_ωB97M-V": 0.76, "starts_relaxed": {"by the learned potential": 18, "by DFT": 7}, "in_ωB97X-D3(BJ)": {"parts": [{"part": "Rh", "count": 1, "Hirshfeld_charge_e": 0.02, "Hirshfeld_spin": 0.62}, {"part": "Br", "count": 1, "distances_Å": {"Rh–Br": 2.518}, "Hirshfeld_charge_e": -0.52, "Hirshfeld_spin": 0.08}, {"part": "CO", "count": 2, "distances_Å": {"Rh–C": 1.846}, "Hirshfeld_charge_e": -0.25, "Hirshfeld_spin": 0.14}], "angles_degrees": {"Br–Rh–C": [131, 135], "C–Rh–C": [93]}, "zero_point_energy_eV": 0.428, "harmonic_wavenumbers_cm⁻¹": "18 63 83 197 259 295 403 479 496 602 1971 2036", "atoms_Å": "Rh 0.000 0.000 0.000; Br 0.697 -2.338 0.622; C -1.669 0.762 -0.199; O -2.618 1.401 -0.369; C 0.881 1.566 -0.418; O 1.258 2.623 -0.702"}}], "notes_on_the_results": {"doubts": ["The methods disagree on the spin of Rh(CO)2⁺: the triplet is lower in ωB97M-V, by up to 0.08 eV. The relaxed Rh(CO)2⁺ is taken as the singlet in every method.", "In r²SCAN-D4, RhBr(CO)⁺ slid away from the electronic state that it started in."]}, "run_times": ["search over shapes, conformers and spins, with the learned potential OrbMol-v2, 2 runs (4 to 6 atoms): 17 to 25 s each on 4 vCPUs (AMD EPYC).", "ωB97X-D3(BJ) relaxations of a neutral species, with its vibrations, and its single points in four functionals and with spin–orbit coupling, and its ions at that structure, its Hartree–Fock orbitals and its dipole in small fields, in PySCF (6 atoms): 1,095 s on 8 vCPUs (AMD EPYC).", "CCSD(T) in a quadruple-zeta basis, in PySCF, 18 runs (4 to 6 atoms): 136 to 2,591 s each on 16 vCPUs (AMD EPYC, Intel Xeon).", "search over the ions' shapes, conformers and spins, with the learned potential OrbMol-v2, 3 runs (4 to 6 atoms): 22 to 38 s each on 4 vCPUs (AMD EPYC, Intel Xeon).", "ωB97X-D3(BJ) relaxations of a cation, with its vibrations, and its single points in four functionals and with spin–orbit coupling, in PySCF (6 atoms): 976 s on 8 vCPUs (Intel Xeon).", "ωB97X-D3(BJ) relaxations of an anion, with its vibrations, and its single points in four functionals and with spin–orbit coupling, in PySCF (6 atoms): 914 s on 8 vCPUs (Intel Xeon).", "ωB97X-D3(BJ) relaxations of a neutral species, with its vibrations, and its single points in four functionals and with spin–orbit coupling, and its ions at that structure, its Hartree–Fock orbitals and its dipole in small fields, in PySCF, 4 runs (1 to 5 atoms): 18 to 1,090 s each on 4 vCPUs (AMD EPYC).", "ωB97X-D3(BJ) relaxations of a cation, with its vibrations, and its single points in four functionals and with spin–orbit coupling, in PySCF, 4 runs (1 to 5 atoms): 17 to 1,062 s each on 4 vCPUs (AMD EPYC).", "ωB97X-D3(BJ) relaxations of an anion, with its vibrations, and its single points in four functionals and with spin–orbit coupling, in PySCF, 3 runs (1 to 5 atoms): 22 to 771 s each on 4 vCPUs (AMD EPYC).", "CCSD(T) in a quadruple-zeta basis, in PySCF, 5 runs (1 to 2 atoms): 7 to 16 s each on 4 vCPUs (AMD EPYC).", "ωB97X-D3(BJ) relaxations of an anion, in PySCF (2 atoms): 14 s on 4 vCPUs (AMD EPYC).", "a repeat of a neutral's Hartree–Fock orbitals, in PySCF (6 atoms): 13 s on 16 vCPUs (AMD EPYC)."]}